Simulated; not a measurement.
{"formula": "Cd2Ge2As3P", "space_group": "C2", "property": "surface energy and band edges", "of": {"face": "(1 0 0)", "termination": "half a plane of As, with CdGe at 1.42 Å beneath it as cut"}, "method": {"name": "r²SCAN+rVV10 on a slab, with HSE06 for the band edges that are marked so", "program": "dft", "known_error": "In our tests on ten faces, ionisation energies were on average 0.4 eV off in HSE06 and 0.8 in r²SCAN, and up to 1.1 and 1.7 too low (MgO), and seven faces' affinities 0.3 and 0.4 eV off on average, and up to 0.9 and 1.2; the surface energy is untested."}, "notes": ["The cut leaves half of one plane on each side, and a face that ends in a whole plane can have very different values.", "The cut breaks 5.7 Cd–As (2.62 to 2.63 Å) and 5.7 Ge–As (2.43 Å) bonds per nm², for the two new faces together.", "The slab is bare and stoichiometric. A learned potential (PET-OMat) chose its cut and starting positions, from which r²SCAN+rVV10 relaxed it, with its middle held. A reconstruction may have been missed."], "caution": "Some of these results are doubtful; see the notes after them.", "structure": {"cell": {"a": 12.538, "b": 5.921, "c": 5.879, "beta": 117.47}, "sites": [["Cd", "4c", 0.1205, 0, 0.8608], ["Ge", "4c", 0.1236, 0.5125, 0.3781], ["As", "2a", 0, 0.2878, 0], ["As", "4c", 0.2505, 0.2608, 0.7244], ["P", "2b", 0, 0.7225, 0.5]], "relaxed_in": "r²SCAN+rVV10", "starting_structure": "a calculated one from the Open Quantum Materials Database", "slab": {"atoms": 64, "thickness_A": 22.2, "surface_cell": {"a": 5.92, "b": 11.76, "gamma": 90.0}}}, "values": {"surface_energy_J_per_m2": 0.83, "ionisation_energy_eV": 5.13, "electron_affinity_eV": 4.69, "ionisation_energy_hse06_eV": 5.29, "electron_affinity_hse06_eV": 4.47, "gap_at_face_eV": 0.44, "tensile_surface_stress_averaged_over_directions_N_per_m": 1.3, "outer_atoms_move_out_from_slab_middle_A": {"As": 0.15}}, "ground_state": {"method": "r²SCAN+rVV10", "program": "dft", "energy_above_hull_meV_per_atom": 2, "magnetic_order": "none"}, "notes_on_the_results": {"notes": ["Relaxing forms new As–As bonds of 2.50 Å.", "It moves Ge atoms by up to 1.1 Å, so the values are of a face that has rearranged, and may no longer end as it was cut.", "The remaining notes are on the crystal's structure and ground state.", "In r²SCAN+rVV10, a gap as narrow as this crystal's is often half the real one, or less."]}, "run_times": {"this_property": ["The learned potential PET-OMat, first guess at the structure, which DFT may not use (8 atoms): 8 s on 4 vCPUs (Intel Xeon).", "The learned potential PET-OMat, screening and relaxations of candidate slabs, 3 runs (at most 128 atoms): from 54 s (1 face) to 3.7 min (15 faces) on 16 vCPUs, summing to 5.7 min.", "r²SCAN+rVV10 single point, 24 runs: from 19 s (24 atoms, 9 k-points, cell with vacuum) to 5.7 min (64 atoms, 40 k-points, cell with vacuum) on 16 vCPUs (Intel Xeon), summing to 48 min.", "r²SCAN+rVV10 single point, 2 runs (8 atoms, 175 k-points): 43 to 48 s each on 4 vCPUs (Intel Xeon).", "r²SCAN+rVV10 single point, 2 runs: 28 s (8 atoms, 225 k-points) and 73 s (16 atoms, 105 k-points) on 4 vCPUs (Intel Xeon 6975P-C).", "r²SCAN+rVV10 single point, 2 runs: 23 s (16 atoms, 105 k-points) and 26 s (24 atoms, 25 k-points, cell with vacuum) on 16 vCPUs (AMD EPYC).", "r²SCAN+rVV10 single point (24 atoms, 25 k-points, cell with vacuum): 4 s on one H100 GPU.", "r²SCAN+rVV10 relaxation in a fixed cell, 2 runs (24 atoms, 16 k-points, cell with vacuum): 1.7 min (5 steps) and 4.6 min (7 steps) on 4 vCPUs (Intel Xeon).", "r²SCAN+rVV10 relaxation in a fixed cell, 6 runs (cell with vacuum): from 86 s (48 atoms, 8 k-points, 5 steps) to 7.0 min (64 atoms, 12 k-points, 6 steps) on 16 vCPUs (Intel Xeon), summing to 18 min.", "r²SCAN+rVV10 single point with band energies, 4 runs (cell with vacuum): from 2.9 min (40 atoms, 25 k-points, bands at 20 k-points) to 5.2 min (64 atoms, 15 k-points, bands at 17 k-points) on 16 vCPUs (Intel Xeon), summing to 16 min.", "r²SCAN+rVV10 single point with band energies, 2 runs (8 atoms, bands at 1 k-point): 15 s (75 k-points) and 20 s (5×5×5 k-mesh) on 4 vCPUs (Intel Xeon).", "HSE06 single point with band energies (8 atoms, 75 k-points, bands at 2 k-points): 36 s on 16 vCPUs (AMD EPYC).", "HSE06 single point, 4 runs (cell with vacuum): from 2.1 min (24 atoms, 9 k-points) to 12 min (48 atoms, 6 k-points) on 16 vCPUs (Intel Xeon), summing to 21 min.", "Together these used 30 vCPU-hours and 4 s of an H100.", "These runs were for 6 cuts of its faces together."]}}